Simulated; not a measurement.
{"material": "A free film of monoclinic (P2₁/c) ZrO2 with (-111) faces, 5 layers of cations thick, at -1.5% biaxial strain, bare", "series": ["A free film of monoclinic (P2₁/c) ZrO2 with (-111) faces, 5 layers of cations thick, bare. What changes is the strain.", "A free film of a compound in the phase monoclinic (P2₁/c) with (-111) faces, 5 layers of cations thick, at -1.5% biaxial strain, bare. What changes is the compound.", "A free film of ZrO2 with faces that come from the fluorite cube's {111}, 5 layers of cations thick, at -1.5% biaxial strain, bare. What changes is the phase and its face."], "method": "Plane-wave PAW DFT in VASP 6.6.1, with static nuclei and a 600 eV cutoff, on a neutral periodic film of Zr20O40 with 14 Å of vacuum and a dipole correction. It was cut from the crystal's r²SCAN+rVV10 structure (indexed on a cell of 5.130, 5.234 and 5.291 Å at 90.0°, 99.1° and 90.0°), with a face of 6.658 × 7.218 Å at 63.6°. Energies are on a 1×2 k-mesh that is shifted off Γ. Levels are on a 2×2 one with Γ, which can miss a band's edge, and so are HSE06's energies, as differences from r²SCAN+rVV10's. One-shot HSE06 is HSE06's energy and levels on r²SCAN+rVV10's orbitals, without self-consistency. There is no vibrational energy, substrate or electrode. The learned potential PET-MAD, with an electrostatic term of ours, relaxed 255 arrangements of a face on 1 cut between the layers of cations, with the inside held, and then 10 whole films. It also relaxed 4 starts made from the forms that like films take at another thickness or strain, in a smaller cell or in a like compound. With steps from PET-MAD, r²SCAN+rVV10 relaxed 1 structure. No larger cell was searched, and no other phase unless this film or a like one fell into it. Every atom was free, with no symmetry. The other functionals' values are single points on that structure and on its crystal's. By our own marks, a film keeps its phase if at most a twentieth of its middle layers' bonds break, as few are new, and as vectors they lie within 0.42 Å of the crystal's on average. A bond that moves by over 1.2 Å counts as broken.", "known_errors": ["r²SCAN+rVV10's bare surface energies, as means over Wulff shapes, against 17 measured on oxides, nearly all by calorimetry on powders: 28% off on average (our mark is 25%), and 7 are too large in size; the changes between them are 79% off (mark 50%), and 37 of 49 go the right way. This missed our marks. The measurements disagree too: monoclinic ZrO2 has 3.45 J/m² by its heat of solution (Radha et al., 2009), and 1.93 by that of adsorbing water (Drazin and Castro, 2015).", "r²SCAN+rVV10's shifts of the outer atoms, against 18 from diffraction on TiO2, Al2O3, MgO and ZnO: 64% off on average (our mark is 40%), and 12 are too large in size; 16 of 18 have the right sign. This missed our marks.", "The crystals' ionisation energies in HSE06, one-shot or self-consistent, against 9 from photoemission on oxides and GaN: 7% off on average (our mark is 10%), and 3 are too large in size; the changes between them are 71% off (mark 50%), and 24 of 27 go the right way. This missed our marks.", "A search with twice the effort, from another seed, found a lower form, by over 0.02 J/m², in 0 of 40 bare films that keep their phase. The largest gain was 0.00 J/m², or 0% of their mean surface energy.", "The records give the forms so found, but a film with no such start may have missed as much.", "In PBEsol, Quantum ESPRESSO's energies for each area differ from VASP's by 1.1% on average, in 82 of our bare films.", "On average over the 319 of our bare ZrO2 films that had both, one-shot HSE06 differs from self-consistent HSE06 by 0.2% in the energy for each area, +0.05 eV (+0.6%) in the ionisation energy and +0.12 eV (+2.4%) in the gap."], "thickness_at_the_crystal's_density_nm": 1.59, "r²SCAN+rVV10_phase": "Of the 50 bonds that its middle has as cut, it has broken 0, and it has made 0 new. As vectors they lie 0.02 Å from the crystal's. The coordination there is 6.8. So it keeps its phase.", "energies": {"about": "The film's energy over that of its crystal under the same strain, for the area of its two faces, so it's their mean.", "surface_energy_J_per_m2": {"r²SCAN+rVV10": 1.317, "r²SCAN": 1.085, "PBEsol": 1.027, "LDA": 1.245, "one-shot HSE06": 0.979, "spread_as_percent_of_the_main_value": 26}, "the_compound's_usual_phase": "monoclinic (P2₁/c)", "the_film's_energy_over_that_phase's_crystal_meV_per_cation": {"r²SCAN+rVV10": 374.9, "r²SCAN": 320.0, "PBEsol": 289.6, "LDA": 328.7, "one-shot HSE06": 284.1}, "its_own_crystal's_part_of_that_meV_per_cation": {"r²SCAN+rVV10": 21.0, "r²SCAN": 28.4, "PBEsol": 13.6, "LDA": -5.9, "one-shot HSE06": 20.9}}, "r²SCAN+rVV10_stress": {"about": "The film's stress beyond its crystal's, as the mean of its two faces. It's positive where a face would shrink, and x is along the cell's first axis.", "surface_stress_N_per_m": {"xx": 3.51, "yy": 2.2, "xy": 0.14}, "the_crystal's_own_GPa": {"xx": -6.0, "yy": -7.05, "xy": -0.86}}, "levels_eV": {"the_top's_vacuum_over_the_bottom's": {"r²SCAN+rVV10": 0.0, "r²SCAN": 0.0, "PBEsol": 0.0, "LDA": 0.0}, "about_the_edges": "Against the vacuum beside each face. The film's own edges are its last filled and first empty levels, wherever in the film they lie. The crystal's edges are those of the bulk, placed by the mean potential at the middle layers' cations, so they leave out surface states and confinement.", "the_film's_own_edges": {"r²SCAN+rVV10": {"top": {"ionisation_energy": 6.96, "electron_affinity": 3.01}, "bottom": {"ionisation_energy": 6.96, "electron_affinity": 3.01}, "gap": 3.95}, "one-shot HSE06": {"top": {"ionisation_energy": 7.71, "electron_affinity": 2.58}, "bottom": {"ionisation_energy": 7.71, "electron_affinity": 2.58}, "gap": 5.14}}, "the_crystal's_edges": {"r²SCAN+rVV10": {"top": {"ionisation_energy": 7.32, "electron_affinity": 3.1}, "bottom": {"ionisation_energy": 7.32, "electron_affinity": 3.1}, "gap": 4.22}, "one-shot HSE06": {"top": {"ionisation_energy": 8.05, "electron_affinity": 2.67}, "bottom": {"ionisation_energy": 8.05, "electron_affinity": 2.67}, "gap": 5.38}}}, "r²SCAN+rVV10_structure": {"about": "Coordinations are Hoppe's effective ones, with their weighted bond lengths. An anion's charge is Bader's, with its hydrogens'. A face's anions are those down to 1.2 Å under its outer layer of cations.", "space_group_within_0.05_A": "P-1", "its_cut_leaves_two_like_faces": true, "the_crystal": {"coordination": 6.8, "bond_A": 2.133, "bader_charge_e": 2.67, "anions": ["4 O on 3 cations at 2.09 Å, -1.31 e", "4 O on 4 cations at 2.19 Å, -1.36 e"]}, "layers_of_cations_from_the_top": {"coordination": [5.8, 6.8, 6.8, 6.8, 5.8], "bond_A": [2.111, 2.132, 2.132, 2.132, 2.111], "bader_charge_e": [2.63, 2.67, 2.67, 2.67, 2.63]}, "spacings_between_them_A": [3.2, 3.191, 3.191, 3.2], "their_changes_from_the_crystal's_percent": [0.5, 0.2, 0.2, 0.5], "each_face's_anions_and_any_foreign_ones_inside": {"top": ["1 O on 2 cations at 1.97 Å, -1.21 e", "4 O on 3 cations at 2.13 Å, -1.33 e", "2 O on 4 cations at 2.19 Å, -1.36 e"], "bottom": ["1 O on 2 cations at 1.97 Å, -1.21 e", "4 O on 3 cations at 2.13 Å, -1.33 e", "2 O on 4 cations at 2.19 Å, -1.36 e"]}, "cell_A": [[6.658, 0.0, 0.0], [3.206, 6.467, 0.0], [0.0, 0.0, 29.2]], "fractional_positions": {"O": "0.7504 0.2523 0.7610; 0.1236 0.3864 0.7472; 0.6558 0.9004 0.7437; 0.3568 0.5719 0.7339; 0.0848 0.9297 0.7172; 0.7681 0.5748 0.6940; 0.3213 0.1004 0.6867; 0.6615 0.2420 0.6745; 0.0739 0.6273 0.6537; 0.4247 0.7468 0.6404; 0.9774 0.2750 0.6322; 0.6667 0.9233 0.6196; 0.3841 0.2968 0.5982; 0.0736 0.9431 0.5866; 0.6281 0.4724 0.5785; 0.9811 0.6015 0.5660; 0.3839 0.9784 0.5436; 0.7324 0.1124 0.5307; 0.2892 0.6389 0.5227; 0.9751 0.2883 0.5107; 0.6956 0.6577 0.4893; 0.3815 0.3072 0.4773; 0.9383 0.8336 0.4693; 0.2868 0.9677 0.4564; 0.6896 0.3447 0.4340; 0.0426 0.4738 0.4215; 0.5971 0.0030 0.4134; 0.2867 0.6494 0.4018; 0.0041 0.0229 0.3805; 0.6935 0.6712 0.3678; 0.2461 0.1994 0.3596; 0.5968 0.3190 0.3463; 0.0094 0.7043 0.3255; 0.3495 0.8459 0.3133; 0.9027 0.3715 0.3060; 0.5860 0.0167 0.2828; 0.3140 0.3746 0.2661; 0.0150 0.0461 0.2563; 0.5472 0.5601 0.2528; 0.9205 0.6943 0.2390", "Zr": "0.4887 0.2433 0.7310; 0.0014 0.6864 0.7215; 0.4439 0.7940 0.7117; 0.9532 0.2465 0.7113; 0.7878 0.6073 0.6209; 0.3053 0.0620 0.6130; 0.7444 0.1608 0.6064; 0.2687 0.6095 0.5970; 0.0950 0.9741 0.5116; 0.6176 0.4208 0.5029; 0.0532 0.5251 0.4971; 0.5757 0.9719 0.4884; 0.4020 0.3367 0.4030; 0.9265 0.7854 0.3936; 0.3656 0.8840 0.3870; 0.8829 0.3387 0.3791; 0.7178 0.7000 0.2887; 0.2270 0.1524 0.2883; 0.6696 0.2600 0.2785; 0.1822 0.7030 0.2690"}}, "run_times": ["a crystal's r²SCAN+rVV10 relaxation in VASP, with steps from PET-MAD (12 atoms): 274 s on 16 vCPUs (AMD EPYC).", "a crystal's r²SCAN+rVV10 relaxation in VASP, with steps from PET-MAD (12 atoms): 502 s on 8 vCPUs (AMD EPYC).", "a search of the faces with the learned potential PET-MAD, 2 runs (60 atoms): 236 to 366 s each on 16 vCPUs (AMD EPYC).", "a film's r²SCAN+rVV10 relaxation in VASP, with steps from PET-MAD (60 atoms): 757 s on 16 vCPUs (AMD EPYC).", "relaxations with the learned potential PET-MAD (60 atoms): 45 s on 8 vCPUs (AMD EPYC).", "a film's single points in VASP, in r²SCAN+rVV10, r²SCAN, PBEsol and the LDA, with Bader's charges by critic2 (60 atoms): 1,044 s on 16 vCPUs (AMD EPYC).", "a film's one-shot HSE06 single point in VASP, after one in r²SCAN+rVV10 (60 atoms): 1,469 s on 16 vCPUs (Intel Xeon).", "a crystal's single points in VASP, in r²SCAN+rVV10, r²SCAN, PBEsol and the LDA, with Bader's charges by critic2, 2 runs (12 atoms): 199 to 253 s each on 8 vCPUs (AMD EPYC).", "a crystal's one-shot HSE06 single point in VASP, after one in r²SCAN+rVV10, 3 runs (12 atoms): 197 to 289 s each on 8 vCPUs (AMD EPYC).", "a crystal's single points in VASP, in r²SCAN+rVV10, r²SCAN, PBEsol and the LDA, with Bader's charges by critic2 (12 atoms): 179 s on 16 vCPUs (AMD EPYC)."]}